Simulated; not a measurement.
{"formula": "Mo2CoNi6", "space_group": "C2/m", "property": "Bader charges", "method": {"name": "r²SCAN, with Bader's analysis of the density", "program": "our DFT code", "known_error": "In our tests on over 100 crystals, our DFT code's and VASP's mean charges of an element differed by 0.01 e in the median, and by about 0.3 e at most, in perchlorates, where our DFT code's match a calculation with all the electrons."}, "notes": ["Sites are numbered by element in the order of the structure's list, and are given only where an element's atoms differ by 0.05 e or more.", "A Bader charge is not an oxidation state: in a salt it's usually smaller, and in an alloy it also counts how the atoms share the space.", "Our own script averages the atoms' charges, and gives any maximum of the density on a bond between two like atoms of a non-metal or metalloid to those atoms.", "Electrons between the atoms, as in an electride, count as an atom's unless the density has a maximum there.", "The remaining notes are on the crystal's structure and ground state.", "r²SCAN puts the magnetic metals Cr, Fe and Co too low in energy beside many of their compounds, so one that has been made can seem unstable, most of all where that element is among its competing phases.", "r²SCAN can give a metal moments that are too large, or that the real one lacks, and can choose the wrong order."], "caution": "The crystal's structure or ground state is in some doubt; see the notes after the results.", "structure": {"cell": {"a": 10.767, "b": 3.599, "c": 5.659, "beta": 108.78}, "sites": [["Mo", "4i", 0.4408, 0, 0.6733], ["Co", "2a", 0, 0, 0], ["Ni", "4i", 0.1103, 0, 0.6707], ["Ni", "4i", 0.2229, 0, 0.3316], ["Ni", "4i", 0.3322, 0, 0.001]], "relaxed_in": "r²SCAN", "starting_structure": "a calculated one from the Alexandria database"}, "values": {"mean_charges_e": {"Mo": 0.68, "Co": -0.12, "Ni": -0.21}, "charges_of_unlike_sites_e": {"Ni1": -0.23, "Ni2": -0.22, "Ni3": -0.16}, "mean_basin_volumes_Å3": {"Mo": 13.0, "Co": 10.9, "Ni": 11.2}}, "ground_state": {"method": "r²SCAN", "program": "our DFT code", "energy_above_hull_meV_per_atom": 97, "magnetic_order": "antiferromagnetic", "kind_of_order_is_decided_in_this_method": false}, "notes_on_the_results": {"notes": ["The remaining notes are on the crystal's structure and ground state.", "The magnetic order is undecided, since the lowest states are too close to rank with confidence."]}, "run_times": {"this_property": ["Our DFT code, r²SCAN single point with Bader charges (18 atoms, 480 k-points, spin-polarised): 2.6 min on 16 vCPUs (AMD EPYC)."]}}